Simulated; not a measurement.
{"formula": "BaAsSe2", "space_group": "C2", "property": "infrared spectrum", "method": {"name": "r²SCAN+rVV10, from the harmonic vibrations at Γ and the Born charges, with the response to a field in r²SCAN", "program": "dft", "known_error": "In our tests of r²SCAN on 200 measured infrared and Raman lines of 41 crystals, half of the frequencies were within 1.6% and nine in ten within 7%, soft ones worst, but no intensity was compared with a measurement."}, "notes": ["By symmetry, the optical modes are 11A + 10B, seen in both Raman and infrared spectra.", "Only a few kinds of bond are examined in naming a mode's motion, so it may also stretch others.", "The lines are at their harmonic, transverse frequencies. Stability away from Γ wasn't calculated. Intensities are areas, averaged over directions and for a mole of the formula as it's written. A relative one has the largest as 100. Brackets give the direction of the field that is absorbed. Only the main shares of the kinetic energy are given.", "The remaining notes are on the crystal's structure and ground state.", "The gap in r²SCAN+rVV10 is typically 20 to 30% too narrow, by our tests."], "caution": "Some of these results are doubtful; see the notes after them.", "structure": {"cell": {"a": 12.463, "b": 6.481, "c": 6.125, "beta": 91.24}, "sites": [["Ba", "4c", 0.1818, 0, 0.2499], ["As", "4c", 0.0172, 0.5357, 0.6987], ["Se", "4c", 0.0799, 0.879, 0.7483], ["Se", "4c", 0.1743, 0.5029, 0.2437]], "relaxed_in": "r²SCAN+rVV10", "starting_structure": "a calculated one from the Alexandria database"}, "values": {"infrared_active_lines": 21, "strongest_line_cm-1": 252, "its_intensity_km_per_mol": 81.6, "total_intensity_km_per_mol": 511, "highest_polar_longitudinal_frequency_cm-1": 265, "lines": [{"frequency_cm-1": 41, "symmetry": "B (⊥ b)", "relative_intensity": 7, "raman_active": true, "kinetic_energy": "Se 53%, As 34%", "motion": "turns As₂Se₄ groups"}, {"frequency_cm-1": 45, "symmetry": "A (∥ b)", "relative_intensity": 4, "raman_active": true, "kinetic_energy": "Se 43%, Ba 40%, As 17%"}, {"frequency_cm-1": 54, "symmetry": "B (⊥ b)", "relative_intensity": 20, "raman_active": true, "kinetic_energy": "Ba 51%, Se 33%, As 17%"}, {"frequency_cm-1": 58, "symmetry": "A (∥ b)", "relative_intensity": 3, "raman_active": true, "kinetic_energy": "Ba 68%, Se 28%"}, {"frequency_cm-1": 67, "symmetry": "B (⊥ b)", "relative_intensity": 62, "raman_active": true, "kinetic_energy": "Ba 62%, Se 26%"}, {"frequency_cm-1": 67, "symmetry": "A (∥ b)", "relative_intensity": 6, "raman_active": true, "kinetic_energy": "Ba 78%, Se 17%"}, {"frequency_cm-1": 73, "symmetry": "A (∥ b)", "relative_intensity": 31, "raman_active": true, "kinetic_energy": "Se 50%, Ba 35%"}, {"frequency_cm-1": 75, "symmetry": "B (⊥ b)", "relative_intensity": 90, "raman_active": true, "kinetic_energy": "Ba 48%, Se 40%"}, {"frequency_cm-1": 100, "symmetry": "B (⊥ b)", "relative_intensity": 0, "raman_active": true, "kinetic_energy": "Se 86%", "motion": "bends As₂Se₄ groups"}, {"frequency_cm-1": 108, "symmetry": "B (⊥ b)", "relative_intensity": 58, "raman_active": true, "kinetic_energy": "Se 69%, Ba 16%"}, {"frequency_cm-1": 114, "symmetry": "A (∥ b)", "relative_intensity": 1, "raman_active": true, "kinetic_energy": "Se 90%", "motion": "bends As₂Se₄ groups"}, {"frequency_cm-1": 125, "symmetry": "A (∥ b)", "relative_intensity": 21, "raman_active": true, "kinetic_energy": "Se 69%, As 21%", "motion": "bends As₂Se₄ groups"}, {"frequency_cm-1": 138, "symmetry": "A (∥ b)", "relative_intensity": 0, "raman_active": true, "kinetic_energy": "Se 90%", "motion": "bends As₂Se₄ groups"}, {"frequency_cm-1": 143, "symmetry": "B (⊥ b)", "relative_intensity": 38, "raman_active": true, "kinetic_energy": "Se 56%, As 27%, Ba 18%", "motion": "bends As₂Se₄ groups"}, {"frequency_cm-1": 157, "symmetry": "A (∥ b)", "relative_intensity": 60, "raman_active": true, "kinetic_energy": "Se 78%, Ba 19%", "motion": "bends As₂Se₄ groups"}, {"frequency_cm-1": 162, "symmetry": "B (⊥ b)", "relative_intensity": 16, "raman_active": true, "kinetic_energy": "Se 68%, As 20%", "motion": "bends As₂Se₄ groups"}, {"frequency_cm-1": 228, "symmetry": "A (∥ b)", "relative_intensity": 7, "raman_active": true, "kinetic_energy": "As 58%, Se 42%", "motion": "stretches As–Se"}, {"frequency_cm-1": 237, "symmetry": "B (⊥ b)", "relative_intensity": 21, "raman_active": true, "kinetic_energy": "As 55%, Se 45%", "motion": "stretches As–Se"}, {"frequency_cm-1": 239, "symmetry": "A (∥ b)", "relative_intensity": 20, "raman_active": true, "kinetic_energy": "As 77%, Se 23%", "motion": "stretches As–As"}, {"frequency_cm-1": 252, "symmetry": "B (⊥ b)", "relative_intensity": 100, "raman_active": true, "kinetic_energy": "As 60%, Se 40%", "motion": "stretches As–Se"}, {"frequency_cm-1": 257, "symmetry": "A (∥ b)", "relative_intensity": 61, "raman_active": true, "kinetic_energy": "As 71%, Se 29%", "motion": "stretches As–Se"}]}, "ground_state": {"method": "r²SCAN+rVV10", "program": "dft", "energy_above_hull_meV_per_atom": 77, "magnetic_order": "none"}, "notes_on_the_results": {"notes": ["The second strongest line, at 75 cm⁻¹, is 90% as strong as the strongest, so a small error could make them change places.", "The Born charges, as means over directions and each element's atoms, are 2.88 for Ba, 0.68 for As and −1.78 for Se. A line's dipole needn't follow from the mean Born charges, since their principal values run from 2.30 to 3.64 for Ba, from −0.43 to 1.85 for As and from −3.05 to −1.14 for Se."]}, "run_times": {"this_property": ["r²SCAN+rVV10 finite-difference Γ-point phonons with their ground state (8 atoms, 72 k-points): 74 s on 16 vCPUs (AMD EPYC).", "r²SCAN DFPT permittivity and Born charges with their ground state (8 atoms, 72 k-points, 8×8×8 k-mesh for the density and further k-points of its own for the field's response): 2.8 min on 16 vCPUs (AMD EPYC).", "Together these used 64 vCPU-minutes."]}}